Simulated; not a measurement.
{"formula": "ZnV2O6", "space_group": "C2/m", "property": "quasiparticle band gap", "method": {"name": "G₀W₀ from r²SCAN with the DFT code's correction for the incomplete basis and the self-energy's off-diagonal terms, without phonons or spin–orbit coupling, but for the values that name the coupling", "program": "The DFT code, with the basis correction and the off-diagonal terms from", "known_error": "In our tests on 28 compounds of Ti, V or Cr, G₀W₀ from r²SCAN with the basis correction and the self-energy's diagonal alone missed 9 measured band gaps by 0.3 eV on average (by 6% in the median) and by 0.9 at worst, and was too wide in 7 and too narrow in 2. It lay from 0.27 eV below to 2.61 eV above the 19 measured optical gaps, which excitons can lower, and differed from them by 32% in the median. Spin–orbit coupling was included in 24 of those tests. This record also has the off-diagonal terms, which usually narrow the gaps of Zn's oxides. With them, we have no test against measurement on like compounds."}, "notes": ["For the gap with spin–orbit coupling, each band edge is moved as the coupling moves it in r²SCAN.", "Excitons absorb light below this gap: by some tens of meV in a covalent semiconductor, by up to several tenths of an eV in an oxide, and by 1 to 4 eV where molecular ions or separate groups, such as NO₂⁻ or VO₄³⁻, hold them.", "Coordinates of k are in the reciprocal axes of the conventional cell.", "The remaining notes are on the crystal's structure and ground state.", "A measured crystal that otherwise matches it is reported with a distortion to a lower symmetry, which the calculated one lacks."], "values": {"band_gap_eV": 3.85, "gap_type": "indirect, but nearly direct", "valence_top_at": "zone-boundary point k = (0.5, 0.5, −0.5)", "conduction_bottom_at": "near k = (0.55, 0.38, −0.58)", "least_direct_gap_eV": 3.87, "least_direct_gap_at": "near k = (0.5, 0.41, −0.55)", "numerical_error_eV": 0.25, "quasiparticle_weight_at_valence_top": 0.73, "quasiparticle_weight_at_conduction_bottom": 0.72, "gap_between_the_same_states_in_r²SCAN_eV": 2.62, "gap_between_the_same_states_with_bare_exchange_eV": 15.0, "band_gap_with_spin_orbit_eV": 3.84, "least_direct_gap_with_spin_orbit_eV": 3.87}, "measured": ["Measured: band gap 2.09 eV (powder, diffuse reflectance).", "Measured: smallest direct gap 2.6 eV (powder, diffuse reflectance)."], "structure": {"cell": {"a": 9.265, "b": 3.477, "c": 6.633, "beta": 110.34}, "sites": [["Zn", "2a", 0, 0, 0], ["V", "4i", 0.1958, 0, 0.6607], ["O", "4i", 0.0379, 0, 0.7276], ["O", "4i", 0.3059, 0, 0.4325], ["O", "4i", 0.3458, 0, 0.8888]], "relaxed_in": "r²SCAN", "starting_structure": "a measured one from the Crystallography Open Database"}, "ground_state": {"method": "r²SCAN", "program": "dft", "energy_above_hull_meV_per_atom": 4, "band_gap_eV": 2.62, "magnetic_order": "none"}, "notes_on_the_results": {"notes": ["At their nearest, the two edges' k-points lie 0.22 Å⁻¹ apart.", "Other k-points, in another valley or along a flat band, lie so near an edge in energy that whether the gap is direct is too close to tell. Taken at face value, the valence band is 0.05 eV lower at a point near k = (0.45, 0.36, −0.59) than at the zone-boundary point k = (0.5, 0.5, −0.5), and the conduction band is 0.05 eV higher at the zone-boundary point k = (0.5, 0.5, 0) than at a point near k = (0.55, 0.38, −0.58).", "On 72 k-points, with the screening and the empty bands cut off at 100 eV, G₀W₀'s gap is an unconverged 4.19 eV between the two states that form the edges with the basis correction, but before the bands mix. Extrapolating the mesh, from 32 and 72 points, changes that by −0.01 eV. The DFT code's own correction for the incomplete basis, taken from two further runs on that finer mesh, one without it and one with it and with the program's own choice of bands and screening cutoff, changes it by −0.26 eV. The self-energy's off-diagonal terms, which let the bands mix, are from one more run on that mesh, and change the gap by −0.07 eV. An edge lies between the mesh's points, where the correction is interpolated. The numerical error is about ±0.25 eV, mostly from the basis. The basis's share of that error isn't measured for this crystal, but is taken as 40% of the correction, and at least 0.25 eV. That of the mixing isn't estimated, and is left out.", "Where r²SCAN mixes Zn's filled 3d levels into the valence top, the off-diagonal terms can undo part of that and raise the top, though no second code has checked by how much.", "The weights Z, the gaps between the same states and any remark on the bands' order are for the states before they mix.", "The compact d levels of V and Zn converge very slowly with the basis in GW, so where they form a band edge, the gap rests on the DFT code's correction for that basis, and may be off by a few tenths of an eV. Its accuracy isn't established for V and Zn, where the error may be larger.", "Spin–orbit coupling changes r²SCAN's gap by under 0.02 eV.", "The quasiparticle equation is linearised, but for the off-diagonal terms' effect, which is the difference between its roots with and without them. The weights Z are from the runs without the basis correction.", "The DFT code gives the quasiparticle levels and their correction for the basis, and our own scripts extrapolate them in k-points and interpolate them onto a denser mesh of k-points.", "The remaining notes are on the crystal's structure and ground state.", "The crystal's relaxation began in space group C2 with 9 atoms in the primitive cell, and ended within 0.03 Å of the higher symmetry of space group C2/m."]}, "run_times": {"this_property": ["G₀W₀@r²SCAN quasiparticle energies with their ground state (9 atoms, 32 k-points, 265 bands, 100 eV screening cutoff): 18 s on 4 vCPUs (AMD EPYC).", "G₀W₀@r²SCAN quasiparticle energies with their ground state (9 atoms, 72 k-points, 265 bands, 100 eV screening cutoff): 18 s on 16 vCPUs (AMD EPYC).", "r²SCAN single point with band energies, 2 runs (9 atoms, 108 k-points): 6 s (bands at 3 k-points) and 15 s (bands at 20 k-points) on 4 vCPUs (AMD EPYC).", "G₀W₀@r²SCAN quasiparticle energies without the basis correction, with their ground state (9 atoms, 72 k-points, 265 bands, 100 eV screening cutoff): 68 s on 4 vCPUs (Intel Xeon).", "G₀W₀@r²SCAN quasiparticle energies with the basis correction, with their ground state (9 atoms, 72 k-points, 202 bands, 100 eV screening cutoff): 77 s on 4 vCPUs (Intel Xeon).", "G₀W₀@r²SCAN quasiparticle energies with the basis correction and off-diagonal terms, with their ground state (9 atoms, 72 k-points, 202 bands, 100 eV screening cutoff): 88 s on 4 vCPUs (Intel Xeon).", "r²SCAN+SOC single point with band energies (9 atoms, 108 k-points, with a search for the band edges over many further k-points): 13 s on 16 vCPUs (Intel Xeon).", "Together these used 26 vCPU-minutes."]}}